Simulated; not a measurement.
{"formula": "BaV4O9", "space_group": "P2/c", "property": "dielectric response", "method": {"name": "r²SCAN+U (U = 1 eV on V) finite displacements for the vibrations and the Born charges, by forces and Berry phases, and PBEsol+U (U = 2.4 eV on V) perturbation theory for the electronic permittivity, at 0 K, in its magnetic order", "program": "dft", "known_error": "In our tests on magnetic insulators, nearly all with a U, PBEsol's electronic permittivity on its own structures was typically 17% above the measured one (17 crystals, whose mean errors ran from 5 to 40%), and in CrN, where it stood in as it does here, both permittivities were about 35% above those of one measured film."}, "notes": ["The indices and the reflectance, at normal incidence, hold well below the gap and above the vibrations, and the polarisability is by Clausius and Mossotti's relation. A single permittivity is a mean over directions, and the single index and the reflectance follow from the mean electronic permittivity. The principal indices are listed lowest first, and the birefringence is their spread.", "Tensors have x along a and y in the plane of a and b, and a Born tensor is that of the atom at its site's listed position, with a row for each direction of the field. An element's sites are numbered in the structure's order.", "The listed frequencies are harmonic, at Γ and transverse, with each degenerate set given once. Stability away from Γ wasn't calculated.", "The remaining notes are on the crystal's structure and ground state.", "r²SCAN+U can choose the wrong magnetic order, or give one to a crystal that really has none.", "A U can give moments to a compound with one d electron that really has none, as it does the metal SrVO₃, and VO₂, whose ions really pair."], "caution": "Some of these results are doubtful; see the notes after them.", "structure": {"cell": {"a": 7.769, "b": 4.975, "c": 9.345, "beta": 111.34}, "sites": [["Ba", "2e", 0, 0.172, 0.25], ["V", "4g", 0.3082, 0.262, 0.6537], ["V", "4g", 0.4315, 0.2489, 0.0495], ["O", "2f", 0.5, 0.4522, 0.25], ["O", "4g", 0.1092, 0.3613, 0.6532], ["O", "4g", 0.2375, 0.0855, 0.057], ["O", "4g", 0.3321, 0.4069, 0.4664], ["O", "4g", 0.418, 0.0804, 0.8545]], "relaxed_in": "r²SCAN+U (U = 1 eV on V)", "starting_structure": "a measured one from the Crystallography Open Database"}, "values": {"static_permittivity": 18.0, "electronic_permittivity": 5.77, "ionic_permittivity": 12.3, "refractive_index": 2.4, "principal_refractive_indices": [2.117, 2.47, 2.594], "birefringence": 0.477, "reflectance_below_the_gap": 0.17, "electronic_polarisability_Å3_per_formula_unit": 24.7, "static_permittivity_tensor": [[19.2, 0, -2.9], [0, 18.1, 0], [-2.9, 0, 16.9]], "electronic_permittivity_tensor": [[5.2, 0, -0.8], [0, 6.73, 0], [-0.8, 0, 5.38]], "born_charges_e": [{"site": "Ba", "mean": 3.15, "tensor": [[3.8, 0, 0.16], [0, 2.88, 0], [0.35, 0, 2.77]]}, {"site": "V1", "mean": 3.4, "tensor": [[3.86, -0.19, -0.49], [0, 2.92, -0.59], [-0.29, -0.19, 3.41]]}, {"site": "V2", "mean": 4.32, "tensor": [[3.61, 0.36, -0.82], [0.67, 5.64, 0.26], [-1.53, 0.1, 3.73]]}, {"site": "O1", "mean": -2.18, "tensor": [[-0.78, 0, -0.06], [0, -2.94, 0], [-0.22, 0, -2.83]]}, {"site": "O2", "mean": -1.88, "tensor": [[-3.29, 0.81, 0.18], [0.81, -1.44, 0.02], [0.1, -0.07, -0.9]]}, {"site": "O3", "mean": -1.82, "tensor": [[-2.33, -0.52, 0.02], [-0.94, -1.92, -0.04], [0.49, 0.37, -1.2]]}, {"site": "O4", "mean": -2.34, "tensor": [[-1.99, -0.09, 0.47], [-0.14, -3.09, 0.03], [0.76, -0.23, -1.94]]}, {"site": "O5", "mean": -2.18, "tensor": [[-1.37, 0.15, 0.59], [0.22, -2.08, 0.37], [0.41, 0.4, -3.08]]}], "infrared_active_frequencies_cm-1": [73, 83, 91, 109, 149, 172, 188, 198, 222, 224, 230, 256, 263, 279, 279, 282, 311, 344, 347, 388, 391, 407, 424, 464, 470, 478, 506, 510, 510, 548, 561, 570, 580, 637, 650, 714, 714, 936, 984], "permittivity_that_each_adds": [1.6, 3.58, 0.63, 0.0, 0.0, 0.24, 0.05, 0.08, 0.17, 0.32, 0.01, 0.02, 0.02, 0.78, 0.72, 0.13, 0.1, 0.0, 0.03, 1.11, 0.02, 0.11, 0.03, 0.06, 0.07, 1.0, 0.15, 0.02, 0.28, 0.06, 0.01, 0.15, 0.1, 0.12, 0.01, 0.05, 0.19, 0.19, 0.02], "other_optical_frequencies_cm-1": [63, 67, 72, 139, 151, 172, 175, 175, 197, 204, 230, 234, 239, 247, 265, 275, 287, 311, 328, 335, 344, 371, 387, 394, 405, 424, 468, 481, 482, 495, 522, 531, 537, 537, 553, 588, 618, 673, 744, 744, 951, 999], "highest_polar_longitudinal_frequency_cm-1": 1001}, "ground_state": {"method": "r²SCAN+U", "program": "dft", "energy_above_hull_meV_per_atom": 7, "magnetic_order": "antiferromagnetic"}, "notes_on_the_results": {"notes": ["Perturbation theory here doesn't take r²SCAN with spin, so the electronic permittivity is PBEsol+U's, on the same structure. HSE06 gave no electronic permittivity. One of its runs stopped before its end. So PBEsol stood in for HSE06, with a U of 2.4 eV on V. In our tests PBEsol+U's value was 8 to 34% above HSE06's in seven magnets, and 81% in one with a narrow gap, so it doesn't compare well with another crystal's in HSE06.", "Of the 12.3 that the ions add to the mean permittivity, 3.58 comes from the vibration at 83 cm⁻¹ (kinetic energy 70% Ba, 19% O and 12% V), 1.60 from that at 73 cm⁻¹ (71% Ba, 15% V and 14% O) and 1.11 from that at 388 cm⁻¹ (58% O and 42% V). The polar vibrations' mean frequency, weighted by what each adds and taken over inverse squares, is 113 cm⁻¹.", "The lowest optical vibration's kinetic energy is 92% Ba, and the highest one's 75% O and 25% V.", "With so narrow a gap the electronic permittivity can be far off.", "The structure's symmetry forbids piezoelectricity.", "For comparison, the crystal was relaxed again and calculated wholly in PBEsol, with a U of 2.4 eV on V. Its volume there is 1.6% smaller. That gives a mean electronic permittivity of 5.90 and a static one of 19.6, with the lowest vibration at 59 cm⁻¹. That relaxation, and any run in PBEsol with phonons or Berry phases, count in this record's times, but not in its values.", "The remaining notes are on the crystal's structure and ground state.", "Learned potentials relaxed some other structures of this formula and put them higher, and DFT didn't calculate them, so one may still be lower."]}, "run_times": {"this_property": ["r²SCAN+U finite-difference Γ-point phonons with their ground state (56 atoms, 40 k-points, spin-polarised): 5.7 h on 16 vCPUs (AMD EPYC).", "r²SCAN+U single point with Berry-phase polarisation, 43 runs (56 atoms, 80 k-points, spin-polarised): 7.6 to 13 min each on 32 vCPUs (AMD EPYC), summing to 7.3 h.", "HSE06 single point (56 atoms, 16 k-points, spin-polarised): 60 min on 16 vCPUs (AMD EPYC).", "HSE06 DFPT permittivity and Born charges with their ground state, unfinished (56 atoms, 16 k-points, spin-polarised): 12 h on 32 vCPUs (AMD EPYC).", "PBEsol+U single point, 4 runs (56 atoms, spin-polarised): from 29 s (20 k-points) to 78 s (72 k-points) on 16 vCPUs (AMD EPYC), summing to 3.4 min.", "PBEsol+U search for the lowest filling of the orbitals (56 atoms, 6 k-points, spin-polarised, light settings): 2.3 min on 16 vCPUs (AMD EPYC).", "PBEsol+U single point with band energies, 4 runs (56 atoms, 72 k-points, spin-polarised): from 1.9 min (bands at 23 k-points) to 5.2 min (bands at 68 k-points) on 16 vCPUs, summing to 16 min.", "PBEsol+U DFPT permittivity and Born charges with their ground state (56 atoms, 40 k-points, 48-point k-mesh for the field's response in a reduced basis, spin-polarised): 38 min on 32 vCPUs (Intel Xeon).", "PBEsol+U relaxation (56 atoms, 20 k-points, spin-polarised, 7 steps): 3.8 min on 16 vCPUs (AMD EPYC).", "PBEsol+U DFPT Γ-point phonons, permittivity and Born charges with their ground state (56 atoms, 40 k-points, 48-point k-mesh for the field's response in a reduced basis, spin-polarised): 7.5 h on 32 vCPUs (Intel Xeon).", "Together these used 976 vCPU-hours."]}}